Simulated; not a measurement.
{"formula": "Cu3VS4", "space_group": "P-43m", "property": "the electronic and static permittivities, Born charges and optical vibrations at Γ", "method": {"name": "the dielectric response, starting from the crystal as relaxed in RPBE", "program": "our DFT code", "run_in": "RPBE", "as_run": ["Our DFT code calculated the response to a field and the vibrations at Γ by perturbation theory in RPBE, for the relaxed crystal."], "by_quantity": ["birefringence: RPBE, of the electrons alone, at long wavelengths; in size", "refractive index: RPBE, of the electrons alone, at long wavelengths"], "in_general": "Perturbation theory gives the electronic permittivity and, except in most magnets, the Born charges. Where it can't take the ground state's functional, another stands in. Harmonic vibrations give the ions' part. Against measurements, r²SCAN's electronic permittivity was typically 5% off (HSE06's 2%), at worst 31% high or 66% low, and the top frequency 3%. Across 120 crystals, r²SCAN's static permittivity was typically 4% off below 20, and 21% above. Our DFT code gives the electrons' response and force constants. A repeat uses VASP. Our own scripts take slopes where runs give only forces or Berry phases, impose symmetry and sum rules, find the modes, and apply Gonze and Lee's formulas.", "caveats": ["In our tests r²SCAN's ε∞ was 7% above measurement in GaAs, but 29% in Cu₂O, whose band edge has d states."]}, "notes": ["Our DFT code calculated the response to a field and the vibrations at Γ by perturbation theory in RPBE, for the relaxed crystal."], "caution": "Some of these results are doubtful; see the notes after them.", "values": {"electronic_permittivity": 6.81, "static_permittivity": 7.2, "refractive_index": 2.61, "birefringence": 0, "lowest_optical_vibration_at_Γ_in_cm⁻¹": 89, "highest_vibration_at_Γ_without_the_longitudinal_shift_in_cm⁻¹": 428, "highest_vibration_at_Γ_with_the_longitudinal_shift_in_cm⁻¹": 436}, "structure": {"cell": {"a": 5.527}, "sites": [["Cu", "3c", 0, 0.5, 0.5], ["V", "1b", 0.5, 0.5, 0.5], ["S", "4e", 0.2675, 0.2675, 0.2675]], "relaxed_in": "RPBE", "starting_structure": "a measured one from the Crystallography Open Database"}, "notes_on_the_results": {"notes": ["Electronic permittivity ε∞, with the ions held: 6.81. Well below the gap and above the vibrations, the mean gives a refractive index of 2.610. In RPBE, whose gaps are usually too narrow, the least direct gap is only 1.26 eV, so the index and the figures that follow from it may be too large. In our tests r²SCAN's ε∞ was 7% above measurement in GaAs, but 29% in Cu₂O, whose band edge has d states.", "Born charges in e, as means over directions: Cu +0.22 (principal values 0.00, +0.33 and +0.33), V +1.49, S −0.54 (principal values −1.72, +0.05 and +0.05).", "Static permittivity, with the ions free and the cell held: 7.16. Of the 0.35 that the ions add to the mean, 0.24 comes from the vibration at 428 cm⁻¹ (kinetic energy 50% V and 48% S) and 0.08 from that at 190 cm⁻¹ (44% Cu, 30% S and 26% V). The polar vibrations' mean frequency, weighted by what each adds and taken over inverse squares, is 300 cm⁻¹.", "Optical vibrations at Γ, without the longitudinal shift, in cm⁻¹: 89 (×3), 141* (×3), 190* (×3), 234 (×3), 267* (×3), 284 (×2), 380, 428* (×3). Those marked * are infrared-active. The lowest one's kinetic energy is 88% Cu and 12% S, and the highest one's 50% V and 48% S. With the field that a long polar wave brings, the highest frequency in any direction is 436 cm⁻¹."], "on_the_method": {"caveats": ["In RPBE, whose gaps are usually too narrow, the least direct gap is only 1.26 eV, so the index and the figures that follow from it may be too large."]}}, "run_times": {"this_calculation": ["Our DFT code, RPBE DFPT Γ-point phonons, permittivity and Born charges with their ground state (8 atoms, 128 k-points, 128-point k-mesh for the field's response in a reduced basis, 432-point k-mesh for the sum of the electric susceptibility): 3.4 min on 4 vCPUs (Intel Xeon)."]}}